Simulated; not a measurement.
{"formula": "TlGaHfBr6", "space_group": "P-31c", "property": "Bader charges", "method": {"name": "r²SCAN+rVV10, with Bader's analysis of the density", "program": "our DFT code", "known_error": "In our tests on over 100 crystals, our DFT code's and VASP's mean charges of an element differed by 0.01 e in the median, and by about 0.3 e at most, in perchlorates, where our DFT code's match a calculation with all the electrons."}, "notes": ["A Bader charge is not an oxidation state: in a salt it's usually smaller, and in an alloy it also counts how the atoms share the space.", "Our own script averages the atoms' charges, and gives any maximum of the density on a bond between two like atoms of a non-metal or metalloid to those atoms.", "The values leave out spin–orbit coupling.", "The remaining notes are on the crystal's structure and ground state.", "The gap of a halide in r²SCAN+rVV10 is typically 25 to 35% too narrow, by our tests."], "structure": {"cell": {"a": 7.506, "c": 12.79}, "sites": [["Tl", "2b", 0, 0, 0], ["Ga", "2c", "1/3", "2/3", 0.25], ["Hf", "2d", "2/3", "1/3", 0.25], ["Br", "12i", 0.0427, 0.3898, 0.6318]], "relaxed_in": "r²SCAN+rVV10", "starting_structure": "a calculated one from the Alexandria database"}, "values": {"mean_charges_e": {"Tl": 0.73, "Ga": 0.71, "Hf": 2.3, "Br": -0.62}, "mean_basin_volumes_Å3": {"Tl": 32.9, "Ga": 23.5, "Hf": 12.6, "Br": 39.3}}, "ground_state": {"method": "r²SCAN+rVV10", "program": "our DFT code", "energy_above_hull_meV_per_atom": 67, "magnetic_order": "none"}, "notes_on_the_results": {"notes": ["The basins leave out 2% of the cell, where the density is under 0.001 electrons per bohr³."]}, "run_times": {"this_property": ["Our DFT code, r²SCAN+rVV10 single point with Bader charges (18 atoms, 75 k-points): 9 s on 16 vCPUs (AMD EPYC)."]}}